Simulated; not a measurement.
{"formula": "AgBi2O4", "space_group": "P4/ncc", "property": "lattice thermal conductivity", "of": {"temperature_K": 300}, "method": {"name": "the phonons' Boltzmann equation with three-phonon, four-phonon and isotope scattering but none by spins, and wave-like tunnelling between branches, on forces from r²SCAN", "program": "The DFT code, phono3py 4.13 and FourPhonon 1.3, with our own scripts for the force constants", "known_error": "In our test of r²SCAN near 300 K on 44 crystals that are bonded in three dimensions, it lay typically 13% above single crystals' measured values and 50% above polycrystals', and one in ten was off by a factor of 2. None of those was a metal or a magnet, or held hydrogen."}, "notes": ["The crystal is taken as perfectly ordered, and any mixing of its elements on one kind of site, as in a solid solution, would usually lower the conductivity, and greatly if their masses differ widely.", "The conductivity is a mean over directions, for the perfect lattice as it is at 0 K, whether or not that survives to this temperature.", "The force constants were fitted to the forces in 50 randomly displaced supercells, with Born charges found by perturbation theory with PBEsol+U, on the crystal as relaxed in that, with a U of 5 eV on Ag.", "The forces are those of the antiferromagnetic state that was calculated, at 0 K. Heat that the spins carry is left out, and so is their scattering of phonons. That scattering would lower the lattice's part, above all where the spins are disordered. In our test at 300 K, MnF₂, MnO and MnTe, and NiO and Fe₂O₃ with a U, came out at 0.7 to 1.4 times their measured conductivities, but Cr₂O₃ at 3.4 times.", "The strongest bonds set the cubic forces' share, which says little of a loosely held atom.", "The carriers' medians are weighted by the heat that each mode carries, and that of the free path needn't be the product of the other two. These medians follow whichever modes still carry the heat, so more scattering can raise them.", "Branches are counted from the lowest at each wavevector.", "The phonons' mesh has 225 wavevectors, and a listed mode's share of the heat is that of all its equivalent wavevectors together. The modes nearest Γ also stand for the longer waves that the mesh misses, so their shares, and those of the lowest frequencies, depend on the mesh.", "Tunnelling between branches is in the conductivity, and is left out of the shares of the heat and of the medians.", "The heat capacity and the diffusivity too are the vibrations' alone.", "Wavevectors q are in the reciprocal axes of the conventional cell.", "The vibrations are calculated without spin–orbit coupling, which can shift them with such heavy atoms.", "The remaining notes are on the crystal's structure and ground state.", "r²SCAN can choose the wrong magnetic order, or give one to a crystal that really has none."], "caution": "The crystal's structure or ground state is in some doubt; see the notes after the results.", "structure": {"origin_choice": 2, "cell": {"a": 8.996, "c": 5.842}, "sites": [["Ag", "4c", 0.25, 0.25, 0.0754], ["Bi", "8f", 0.0757, 0.9243, 0.25], ["O", "16g", 0.0431, 0.1352, 0.0906]], "relaxed_in": "r²SCAN", "starting_structure": "a guess, made by putting other elements into another crystal's structure, and relaxing or resizing it with learned potentials"}, "values": {"conductivity_W_per_m_K": 4.0, "conductivity_by_axis_W_per_m_K": {"a": 3.5, "b": 3.5, "c": 4.9}, "isotopically_pure_conductivity_W_per_m_K": 4.0, "conductivity_in_100_nm_grains_W_per_m_K": 2.8, "conductivity_by_axis_within_one_100_nm_grain_W_per_m_K": {"a": 2.5, "b": 2.5, "c": 3.5}, "frequency_below_which_heat_is_carried_in_100_nm_grains_cm-1": {"50%": 40, "90%": 214}, "percent_of_heat_by_the_lowest_three_branches_in_100_nm_grains": 48, "lattice_thermal_diffusivity_mm2_per_s": 1.9, "isochoric_heat_capacity_MJ_per_m3_K": 2.09, "heat_carriers": {"median_free_path_nm": 36, "median_speed_km_per_s": 1.6, "median_lifetime_ps": 22, "percent_of_heat_capacity_that_carries_half_the_heat": 1.5}, "frequency_below_which_heat_is_carried_cm-1": {"50%": 32, "90%": 129}, "percent_of_heat_by_frequency_cm-1": {"0 to 50": 72, "50 to 100": 14, "100 to 150": 6, "150 to 200": 1, "200 to 250": 2, "250 to 300": 2, "over 300": 3}, "percent_of_heat_by_branch": {"1": 21, "2": 22, "3": 17, "4": 4, "5": 3, "6": 1, "7 to 84": 31}, "modes_that_carry_the_most_heat": [{"branch": 3, "at": "q = (1/5, 0, 1/9)", "equivalent_wavevectors": 8, "frequency_cm-1": 25, "speed_km_per_s": 2.6, "lifetime_ps": 52, "percent_of_heat": 4.6}, {"branch": 3, "at": "q = (1/5, 0, 0)", "equivalent_wavevectors": 4, "frequency_cm-1": 18, "speed_km_per_s": 2.5, "lifetime_ps": 69, "percent_of_heat": 3.5}, {"branch": 1, "at": "q = (2/5, 1/5, 1/9)", "equivalent_wavevectors": 16, "frequency_cm-1": 23, "speed_km_per_s": 2.4, "lifetime_ps": 30, "percent_of_heat": 3.5}, {"branch": 2, "at": "q = (1/5, 0, 1/9)", "equivalent_wavevectors": 8, "frequency_cm-1": 19, "speed_km_per_s": 2.1, "lifetime_ps": 55, "percent_of_heat": 3.3}, {"branch": 2, "at": "q = (1/5, 0, 0)", "equivalent_wavevectors": 4, "frequency_cm-1": 17, "speed_km_per_s": 2.2, "lifetime_ps": 69, "percent_of_heat": 2.8}, {"branch": 2, "at": "q = (2/5, 1/5, 0)", "equivalent_wavevectors": 8, "frequency_cm-1": 22, "speed_km_per_s": 2.8, "lifetime_ps": 30, "percent_of_heat": 2.5}, {"branch": 3, "at": "q = (0, 0, 1/9)", "equivalent_wavevectors": 2, "frequency_cm-1": 21, "speed_km_per_s": 3.2, "lifetime_ps": 68, "percent_of_heat": 2.4}, {"branch": 1, "at": "q = (2/5, 1/5, 2/9)", "equivalent_wavevectors": 16, "frequency_cm-1": 27, "speed_km_per_s": 2.2, "lifetime_ps": 23, "percent_of_heat": 2.2}], "heat_capacity_weighted_anharmonic_linewidth_percent_of_frequency": 2.8, "cubic_forces_at_classical_thermal_displacements_percent_of_harmonic": 18, "four_phonon_percent_of_heat_carrying_phonons_scattering": 8, "tunnelling_percent_of_conductivity": 8}, "ground_state": {"method": "r²SCAN", "program": "dft", "energy_above_hull_meV_per_atom": 20, "magnetic_order": "antiferromagnetic"}, "notes_on_the_results": {"notes": ["The conductivity would be 8% higher without four-phonon scattering, and 2% lower in the relaxation-time approximation.", "Our own correction for the longest sound waves, which phono3py's mesh samples poorly, gives 10% of the conductivity.", "The grains' walls are taken to scatter every phonon. The conductivity in grains includes 0.32 W/(m K) of tunnelling, which was calculated again with the walls' scattering added to the modes' widths. The values by axis within one grain include tunnelling.", "Tunnelling isn't calculated again for the mean values without four-phonon scattering and with one isotope of each element, but is held at 0.32 W/(m K).", "By the fitted force constants, the lowest optical mode at Γ is 33 cm⁻¹, moving the atoms mostly along c, with 87% of its kinetic energy on Bi and 13% on O; and the lowest mode of the waves that double the cell, at M, is 20 cm⁻¹, moving the atoms mostly perpendicular to c, with 62% of its kinetic energy on Bi, 27% on Ag and 11% on O. Under 40 cm⁻¹ the fit can be off by tens of cm⁻¹, and can hide a weak instability. A mode can be low because its atoms are heavy, so these shares needn't show which atom is held most loosely.", "A separate calculation of its harmonic spectrum, by frozen waves, found no imaginary mode at its own wavevectors.", "The remaining notes are on the crystal's structure and ground state.", "The ground state's band edges weren't searched for again with spin–orbit coupling, so its gap with that may be too wide.", "Without a U, the gap in r²SCAN of a compound with moments on an open d shell can be several times too narrow."]}, "run_times": {"this_property": ["Drawing of randomly displaced supercells: 2 s on 4 vCPUs (AMD EPYC).", "r²SCAN single point, 54 runs (spin-polarised): from 25 s (84 atoms, 6 k-points) to 5.8 min (140 atoms, 9 k-points) on 16 vCPUs, summing to 97 min.", "PBEsol+U single point, 3 runs (28 atoms, spin-polarised): from 22 s (24 k-points) to 2.4 min (90 k-points) on 4 vCPUs (Intel Xeon), summing to 3.6 min.", "PBEsol+U single point (28 atoms, 128 k-points, spin-polarised): 32 s on 16 vCPUs (Intel Xeon).", "PBEsol+U search for the lowest filling of the orbitals (28 atoms, 8 k-points, spin-polarised, light settings): 43 s on 4 vCPUs (Intel Xeon).", "PBEsol+U relaxation (28 atoms, 54 k-points, spin-polarised, 8 steps): 63 s on 16 vCPUs (Intel Xeon).", "PBEsol+U single point with band energies, 3 runs (28 atoms, 90 k-points, spin-polarised): from 23 s (bands at 18 k-points) to 52 s (bands at 23 k-points) on 16 vCPUs, summing to 1.8 min.", "PBEsol+U DFPT permittivity and Born charges with their ground state (28 atoms, 90 k-points, 360-point k-mesh for the field's response in a reduced basis, spin-polarised): 11 min on 32 vCPUs (Intel Xeon).", "phono3py and FourPhonon, phonon Boltzmann transport with three-phonon scattering and randomly sampled four-phonon processes, after a fit of force constants to given forces (28 atoms, 225 three-phonon q-points): 4.0 min on 16 vCPUs (AMD EPYC).", "Together these used 34 vCPU-hours."]}}